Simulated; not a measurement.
{"formula": "Y2Ge2O7", "space_group": "Fd-3m", "property": "elastic stiffness", "method": {"name": "r²SCAN, from the stresses under strains of about 1% with the atoms relaxed, at 0 K", "program": "dft", "known_error": "In our tests of r²SCAN on semiconductors and insulators without moments, the bulk modulus was typically 6% from the measured one (167 crystals), and the shear modulus 4%, mostly too high (57)."}, "notes": ["The constants are the independent ones, in Voigt's notation.", "The first three moduli are a polycrystal's, as Hill's means of Reuss's and Voigt's bounds, and they give the sound speeds and the Debye temperature. The hydrostatic bulk modulus is a single crystal's, in the limit of zero pressure. The minimum conductivity is Cahill's estimate of what vibrations alone would carry in the same solid fully disordered, at high temperature, and isn't the crystal's.", "An elastically stable crystal can still have unstable vibrations.", "The remaining notes are on the crystal's structure and ground state.", "The gap in r²SCAN is typically 20 to 30% too narrow, by our tests."], "values": {"bulk_modulus_GPa": 216, "shear_modulus_GPa": 124, "young_modulus_GPa": 312, "poisson_ratio": 0.26, "elastically_stable": true, "elastic_constants_GPa": {"C11": 391, "C12": 128, "C44": 119}, "density_g_per_cm3": 5.93, "hydrostatic_bulk_modulus_GPa": 216, "bulk_modulus_bounds_GPa": [216, 216], "shear_modulus_bounds_GPa": [124, 124], "universal_anisotropy_index": 0.01, "bulk_over_shear_modulus": 1.74, "young_moduli_along_x_y_z_GPa": [328, 328, 328], "linear_compressibilities_along_x_y_z_per_TPa": [1.54, 1.54, 1.54], "longitudinal_sound_speed_km_per_s": 8.02, "transverse_sound_speed_km_per_s": 4.57, "mean_sound_speed_km_per_s": 5.08, "debye_temperature_K": 679, "minimum_lattice_thermal_conductivity_W_per_m_K": 1.9}, "structure": {"origin_choice": 2, "cell": {"a": 9.915}, "sites": [["Y", "16c", 0, 0, 0], ["Ge", "16d", 0.5, 0.5, 0.5], ["O", "8a", 0.125, 0.125, 0.125], ["O", "48f", 0.4236, 0.125, 0.125]], "relaxed_in": "r²SCAN", "starting_structure": "a calculated one from the Materials Project"}, "ground_state": {"method": "r²SCAN", "program": "dft", "energy_above_hull_meV_per_atom": 0, "magnetic_order": "none"}, "run_times": {"this_property": ["r²SCAN relaxation in a fixed cell for the elastic constants, 2 runs (22 atoms, 4×4×4 k-mesh, 3 steps): 36 to 77 s each on 4 vCPUs."]}}